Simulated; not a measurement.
{"formula": "MgSn5Te6", "space_group": "C2/m", "property": "refractive index and optical absorption", "method": {"name": "r²SCAN+rVV10 by independent particles, moved to HSE06's gap, without excitons, local fields, phonons or spin–orbit coupling", "program": "dft", "known_error": "In our tests on 54 crystals with direct gaps over 1.2 eV, it missed the refractive index measured below the gap by 3% on average, while Abbe numbers were about a quarter too high, and absorption near the edge was often only half the measured."}, "notes": ["If p, d or f levels of Te form a band edge, spin–orbit coupling mixes them, which can brighten a weak or forbidden transition, though not one that parity forbids, and can shrink the spread between polarisations.", "Coordinates of k are in the reciprocal axes of the conventional cell."], "caution": "Some of these results are doubtful; see the notes after them.", "values": {"refractive_index_at_long_wavelengths": 5.76, "electronic_permittivity": 33.2, "refractive_index_at_589_nm": 4.2, "refractive_index_at_589_nm_by_polarisation": {"at 31° from c": 3.59, "at 51° from a": 4.5, "along b": 4.46}, "birefringence_at_long_wavelengths": 0.116, "birefringence_at_589_nm": 0.917, "abbe_number": null, "onset_of_direct_absorption_at_1_per_μm_eV": 0.79, "onset_above_band_gap_eV": 0.41, "onset_of_direct_absorption_at_10_per_μm_eV": 1.04, "direct_absorption_at_589_nm_per_μm": 110, "efficiency_of_an_ideal_solar_cell_0.5_μm_thick_by_direct_absorption_percent": 7.1}, "structure": {"cell": {"a": 7.681, "b": 13.292, "c": 7.7, "beta": 109.5}, "sites": [["Mg", "2a", 0, 0, 0], ["Sn", "2d", 0, 0.5, 0.5], ["Sn", "4g", 0, 0.3329, 0], ["Sn", "4h", 0, 0.166, 0.5], ["Te", "4i", 0.2407, 0, 0.7546], ["Te", "8j", 0.2408, 0.1602, 0.2406]], "relaxed_in": "r²SCAN+rVV10", "starting_structure": "a calculated one from the Alexandria database"}, "ground_state": {"method": "r²SCAN+rVV10", "program": "dft", "energy_above_hull_meV_per_atom": 20, "magnetic_order": "none"}, "notes_on_the_results": {"notes": ["Every transition is moved up by 0.13 eV, which makes the least direct gap 0.58 eV, as in HSE06. The band gap in HSE06 is 0.38 eV, and without phonons nothing is absorbed between the two.", "The transition across r²SCAN+rVV10's least direct gap, at the zone-boundary point k = (0, 1, 0), is weak: its Kane energy 2|p|²/m is 0.67 eV, as a mean over polarisations. The first transition at that point whose mean Kane energy is 1 eV or more lies 0.15 eV higher.", "Some polarisation reaches 1 per μm at 0.74 eV, and at 0.86 eV all of them do, a spread of 0.12 eV. The first polarisation lies nearly perpendicular to the ab plane and the last nearly perpendicular to the bc plane, 79° apart.", "Up to 8 eV, the mean ε₂, smoothed by 0.1 eV, has peaks of 57 at 1.8 eV, 31 at 2.7 eV and 5.4 at 6.5 eV.", "Light of 589 nm lies above the direct gap, so the index there is the real part of a complex one, which we haven't tested and which can change fast with the wavelength. The mean index doesn't rise from 656 nm to 486, where it is 5.34 and 3.71, so it has no Abbe number.", "Sunlight (AM1.5G) offers 67.2 mA/cm² above the band gap of 0.38 eV, of which a film 500 nm thick on a mirror, with no reflection at its front, absorbs 57.0 by direct transitions. With only the radiative loss of a perfect absorber with that gap, a film's efficiency would be 7.1%.", "Spin–orbit coupling, which is left out, narrows the least direct gap by 0.21 eV, and may move the onsets by as much. A solar cell's efficiency could be far from this one.", "The onsets share the error of HSE06's gap. In our tests on 27 semiconductors to which it gave under 1 eV, HSE06 missed the measured gap by 0.2 eV on average.", "The remaining notes are on the crystal's structure and ground state.", "In r²SCAN+rVV10, a gap as narrow as this crystal's is often half the real one, or less."]}, "run_times": {"this_property": ["HSE06 single point with band energies, 2 runs (12 atoms, 36 k-points): 19 s (bands at 5 k-points) and 63 s (bands at 7 k-points) on 16 vCPUs.", "r²SCAN+rVV10 single point with independent-particle optics (12 atoms, 100 k-points, 153 bands, k·p interpolation between the k-points): 32 s on 16 vCPUs (AMD EPYC).", "r²SCAN+rVV10 single point with independent-particle optics (12 atoms, 100 k-points, 1 k-point for the optics, 17 empty bands): 18 s on 16 vCPUs (AMD EPYC).", "Together these used 35 vCPU-minutes."]}}